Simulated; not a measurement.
{"formula": "Sr3HfTi2O9", "space_group": "P-3m1", "property": "effective masses", "method": {"name": "r²SCAN without spin–orbit coupling or phonons, as the bare bands' conductivity masses, averaged over each edge's carriers at 300 K", "program": "The DFT code and BoltzTraP2 26.3.1", "known_error": "In our tests against HSE06 with spin–orbit coupling, r²SCAN's mean masses were 8% off for the electrons of 12 semiconductors and 13% off for the holes of nine, which were mostly too light."}, "notes": ["A carrier's mass is the harmonic mean over directions.", "The distance to the next band is the least at one k-point, among the states within 0.1 eV of the edge.", "The remaining notes are on the crystal's structure and ground state.", "The gap in r²SCAN is typically 20 to 30% too narrow, by our tests."], "values": {"electron_mass_mₑ": 0.77, "electron_masses_by_direction_mₑ": {"in the ab plane": 0.77, "along c": 0.78}, "electron_density_of_states_mass_mₑ": 2.4, "effective_density_of_conduction_states_at_300_K_per_cm3": 9.2e+19, "conduction_bottom_at": "Γ", "distance_to_the_next_conduction_band_eV": 0.0, "hole_mass_mₑ": 1.9, "hole_density_of_states_mass_mₑ": 4.9, "effective_density_of_valence_states_at_300_K_per_cm3": 2.7e+20, "valence_top_at": "A", "distance_to_the_next_valence_band_eV": 0.0}, "structure": {"cell": {"a": 5.619, "c": 6.899}, "sites": [["Sr", "1a", 0, 0, 0], ["Sr", "2d", "1/3", "2/3", 0.3245], ["Hf", "1b", 0, 0, 0.5], ["Ti", "2d", "1/3", "2/3", 0.8375], ["O", "3e", 0.5, 0, 0], ["O", "6i", 0.171, 0.829, 0.674]], "relaxed_in": "r²SCAN", "starting_structure": "a calculated one from the Alexandria database"}, "ground_state": {"method": "r²SCAN", "program": "dft", "energy_above_hull_meV_per_atom": 18, "magnetic_order": "none"}, "notes_on_the_results": {"notes": ["Three bands meet at the conduction bottom, to within 5 meV."]}, "run_times": {"this_property": ["r²SCAN single point with band energies (15 atoms, 4×4×4 k-mesh, bands at 38 k-points): 17 s on 4 vCPUs (AMD EPYC).", "r²SCAN single point with band energies, 5 runs (15 atoms, 4×4×4 k-mesh): from 8 s (bands at 253 k-points) to 14 s (bands at 320 k-points) on 16 vCPUs (AMD EPYC), summing to 57 s.", "BoltzTraP2, band interpolation and Boltzmann transport (15 atoms, 10 bands, 709 irreducible k-points): 23 s on 4 vCPUs (AMD EPYC).", "Together these used 18 vCPU-minutes."]}}